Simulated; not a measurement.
{"formula": "C18H18N2O", "space_group": "P-1", "property": "electric field gradients and quadrupole couplings", "method": {"name": "r²SCAN+rVV10", "program": "dft", "known_error": "In our tests on 74 crystals, 83 quadrupole couplings of various elements lay typically 10% from the measured ones, and within 25% four times in five, though small ones can be far off."}, "notes": ["The gradients are for atoms at rest. Vzz is the tensor's principal value of largest size. A coupling is the size of eQVzz/h, for the isotope's tabulated quadrupole moment Q (Stone, IAEA, INDC(NDS)-0833, 2021). A site's number counts its element's sites in the structure's order.", "Our tests had no ²H, and no ¹⁴N in a molecule. Where water or a CH₃, NH₃ or NH₄ group turns, a measured coupling is an average, and can be far smaller.", "The remaining notes are on the crystal's structure and ground state.", "In a crystal of molecules, the gap in r²SCAN+rVV10 was typically 35 to 45% narrower than by G₀W₀ in our tests."], "caution": "Some of these results are doubtful; see the notes after them.", "structure": {"cell": {"a": 7.601, "b": 9.343, "c": 10.348, "alpha": 108.51, "beta": 91.97, "gamma": 91.7}, "sites": [["C", "2i", 0.0121, 0.1784, 0.1574], ["C", "2i", 0.0311, 0.0859, 0.239], ["C", "2i", 0.1525, 0.2734, 0.146], ["C", "2i", 0.1711, 0.7511, 0.199], ["C", "2i", 0.1813, 0.3122, 0.6084], ["C", "2i", 0.184, 0.4503, 0.7118], ["C", "2i", 0.1923, 0.0902, 0.3083], ["C", "2i", 0.2145, 0.8403, 0.343], ["C", "2i", 0.267, 0.0397, 0.5286], ["C", "2i", 0.2726, 0.1914, 0.6268], ["C", "2i", 0.2699, 0.7958, 0.4516], ["C", "2i", 0.2771, 0.4715, 0.8351], ["C", "2i", 0.2848, 0.9106, 0.9049], ["C", "2i", 0.3118, 0.2743, 0.2155], ["C", "2i", 0.3003, 0.6401, 0.454], ["C", "2i", 0.3339, 0.1821, 0.2968], ["C", "2i", 0.3672, 0.2144, 0.7513], ["C", "2i", 0.3693, 0.3524, 0.8539], ["H", "2i", 0.0775, 0.984, 0.7466], ["H", "2i", 0.0316, 0.7533, 0.1702], ["H", "2i", 0.1041, 0.2975, 0.5149], ["H", "2i", 0.1099, 0.5417, 0.6973], ["H", "2i", 0.1333, 0.344, 0.0818], ["H", "2i", 0.2458, 0.7928, 0.1291], ["H", "2i", 0.2061, 0.5572, 0.3863], ["H", "2i", 0.2551, 0.0293, 0.9519], ["H", "2i", 0.2028, 0.6338, 0.1828], ["H", "2i", 0.2748, 0.5792, 0.9153], ["H", "2i", 0.3194, 0.8908, 0.7992], ["H", "2i", 0.2884, 0.6347, 0.5571], ["H", "2i", 0.3937, 0.8822, 0.9624], ["H", "2i", 0.4206, 0.348, 0.2067], ["H", "2i", 0.4327, 0.605, 0.4222], ["H", "2i", 0.4579, 0.1792, 0.3505], ["H", "2i", 0.4388, 0.1213, 0.7649], ["H", "2i", 0.4425, 0.367, 0.9495], ["O", "2i", 0.1391, 0.8144, 0.9127], ["N", "2i", 0.2135, 0.9967, 0.3926], ["N", "2i", 0.3006, 0.9191, 0.5649]], "relaxed_in": "r²SCAN+rVV10", "starting_structure": "a measured one from the Crystallography Open Database"}, "values": {"sites": {"C1": {"Vzz_1e21_V_per_m2": -3.49, "asymmetry": 0.07}, "C2": {"Vzz_1e21_V_per_m2": 1.87, "asymmetry": 0.23}, "C3": {"Vzz_1e21_V_per_m2": 2.0, "asymmetry": 0.36}, "C4": {"Vzz_1e21_V_per_m2": 0.83, "asymmetry": 0.21}, "C5": {"Vzz_1e21_V_per_m2": 2.76, "asymmetry": 0.16}, "C6": {"Vzz_1e21_V_per_m2": 2.94, "asymmetry": 0.14}, "C7": {"Vzz_1e21_V_per_m2": -2.96, "asymmetry": 0.25}, "C8": {"Vzz_1e21_V_per_m2": -2.23, "asymmetry": 0.84}, "C9": {"Vzz_1e21_V_per_m2": -1.72, "asymmetry": 0.88}, "C10": {"Vzz_1e21_V_per_m2": 2.44, "asymmetry": 0.57}, "C11": {"Vzz_1e21_V_per_m2": -1.4, "asymmetry": 0.41}, "C12": {"Vzz_1e21_V_per_m2": 2.87, "asymmetry": 0.11}, "C13": {"Vzz_1e21_V_per_m2": 4.59, "asymmetry": 0.09}, "C14": {"Vzz_1e21_V_per_m2": 2.99, "asymmetry": 0.11}, "C15": {"Vzz_1e21_V_per_m2": 0.64, "asymmetry": 0.37}, "C16": {"Vzz_1e21_V_per_m2": 2.36, "asymmetry": 0.24}, "C17": {"Vzz_1e21_V_per_m2": 2.83, "asymmetry": 0.17}, "C18": {"Vzz_1e21_V_per_m2": 2.83, "asymmetry": 0.25}, "H1": {"Vzz_1e21_V_per_m2": 2.86, "asymmetry": 0.11, "isotope": "2H", "quadrupole_coupling_size_MHz": 0.198, "highest_NQR_line_MHz": 0.154}, "H2": {"Vzz_1e21_V_per_m2": 2.76, "asymmetry": 0.03, "isotope": "2H", "quadrupole_coupling_size_MHz": 0.191, "highest_NQR_line_MHz": 0.145}, "H3": {"Vzz_1e21_V_per_m2": 2.88, "asymmetry": 0.08, "isotope": "2H", "quadrupole_coupling_size_MHz": 0.199, "highest_NQR_line_MHz": 0.153}, "H4": {"Vzz_1e21_V_per_m2": 2.89, "asymmetry": 0.05, "isotope": "2H", "quadrupole_coupling_size_MHz": 0.199, "highest_NQR_line_MHz": 0.152}, "H5": {"Vzz_1e21_V_per_m2": 2.88, "asymmetry": 0.07, "isotope": "2H", "quadrupole_coupling_size_MHz": 0.199, "highest_NQR_line_MHz": 0.153}, "H6": {"Vzz_1e21_V_per_m2": 2.83, "asymmetry": 0.04, "isotope": "2H", "quadrupole_coupling_size_MHz": 0.195, "highest_NQR_line_MHz": 0.148}, "H7": {"Vzz_1e21_V_per_m2": 2.82, "asymmetry": 0.02, "isotope": "2H", "quadrupole_coupling_size_MHz": 0.195, "highest_NQR_line_MHz": 0.147}, "H8": {"Vzz_1e21_V_per_m2": 2.65, "asymmetry": 0.09, "isotope": "2H", "quadrupole_coupling_size_MHz": 0.183, "highest_NQR_line_MHz": 0.142}, "H9": {"Vzz_1e21_V_per_m2": 2.84, "asymmetry": 0.04, "isotope": "2H", "quadrupole_coupling_size_MHz": 0.196, "highest_NQR_line_MHz": 0.149}, "H10": {"Vzz_1e21_V_per_m2": 2.89, "asymmetry": 0.05, "isotope": "2H", "quadrupole_coupling_size_MHz": 0.2, "highest_NQR_line_MHz": 0.152}, "H11": {"Vzz_1e21_V_per_m2": 2.57, "asymmetry": 0.09, "isotope": "2H", "quadrupole_coupling_size_MHz": 0.177, "highest_NQR_line_MHz": 0.137}, "H12": {"Vzz_1e21_V_per_m2": 2.82, "asymmetry": 0.02, "isotope": "2H", "quadrupole_coupling_size_MHz": 0.195, "highest_NQR_line_MHz": 0.147}, "H13": {"Vzz_1e21_V_per_m2": 2.79, "asymmetry": 0.1, "isotope": "2H", "quadrupole_coupling_size_MHz": 0.193, "highest_NQR_line_MHz": 0.149}, "H14": {"Vzz_1e21_V_per_m2": 2.85, "asymmetry": 0.06, "isotope": "2H", "quadrupole_coupling_size_MHz": 0.197, "highest_NQR_line_MHz": 0.15}, "H15": {"Vzz_1e21_V_per_m2": 2.73, "asymmetry": 0.02, "isotope": "2H", "quadrupole_coupling_size_MHz": 0.189, "highest_NQR_line_MHz": 0.143}, "H16": {"Vzz_1e21_V_per_m2": 2.78, "asymmetry": 0.08, "isotope": "2H", "quadrupole_coupling_size_MHz": 0.192, "highest_NQR_line_MHz": 0.148}, "H17": {"Vzz_1e21_V_per_m2": 2.89, "asymmetry": 0.05, "isotope": "2H", "quadrupole_coupling_size_MHz": 0.199, "highest_NQR_line_MHz": 0.152}, "H18": {"Vzz_1e21_V_per_m2": 2.89, "asymmetry": 0.06, "isotope": "2H", "quadrupole_coupling_size_MHz": 0.2, "highest_NQR_line_MHz": 0.153}, "O": {"Vzz_1e21_V_per_m2": 17.4, "asymmetry": 0.69, "isotope": "17O", "quadrupole_coupling_size_MHz": 10.8, "highest_NQR_line_MHz": 3.01}, "N1": {"Vzz_1e21_V_per_m2": -6.34, "asymmetry": 0.15, "Vzz_axis": "at 85° to its shortest bond (to C)", "isotope": "14N", "quadrupole_coupling_size_MHz": 3.14, "highest_NQR_line_MHz": 2.47}, "N2": {"Vzz_1e21_V_per_m2": -7.59, "asymmetry": 0.08, "Vzz_axis": "at 54° to its shortest bond (to C)", "isotope": "14N", "quadrupole_coupling_size_MHz": 3.75, "highest_NQR_line_MHz": 2.89}}}, "ground_state": {"method": "r²SCAN+rVV10", "program": "dft", "energy_above_hull_meV_per_atom": 170, "magnetic_order": "none"}, "notes_on_the_results": {"notes": ["By Löwdin's projections, N1's p orbital along the axis of Vzz holds 1.50 electrons, and the two across it 1.19 each on average; N2's p orbital along the axis of Vzz holds 1.57 electrons, and the two across it 1.18 each on average. These counts move charge from anions to cations, so they compare only between sites with like neighbours, and to about 0.03 electron. In our tests such counts followed large changes of a gradient, but not always those of about 10%.", "Where the asymmetry is near 1, Vzz's sign and axis say little.", "The remaining notes are on the crystal's structure and ground state.", "Its volume ends 8% smaller than in the measured structure from which it began. The calculation leaves out thermal and zero-point expansion."]}, "run_times": {"this_property": ["r²SCAN+rVV10 single point with electric field gradients (78 atoms, 60 k-points): 26 s on 16 vCPUs (AMD EPYC).", "r²SCAN+rVV10 single point (78 atoms, 60 k-points): 39 s on 16 vCPUs (AMD EPYC).", "Together these used 17 vCPU-minutes."]}}